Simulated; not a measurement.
{"formula": "CaScF5", "space_group": "C2/c", "property": "effective masses", "method": {"name": "r²SCAN without spin–orbit coupling or phonons, as the bare bands' conductivity masses, averaged over each edge's carriers at 300 K", "program": "The DFT code and BoltzTraP2 26.3.1"}, "notes": ["A carrier's mass is the harmonic mean over directions.", "The distance to the next band is the least at one k-point, among the states within 0.1 eV of the edge.", "Values are capped at 50 mₑ. A heavier mass is only rough, and the interpolation's noise can make it far too light.", "Coordinates of k are in the reciprocal axes of the conventional cell.", "The remaining notes are on the crystal's structure and ground state.", "The gap of a halide in r²SCAN is typically 25 to 35% too narrow, by our tests."], "caution": "Some of these results are doubtful; see the notes after them.", "structure": {"cell": {"a": 9.204, "b": 6.637, "c": 7.815, "beta": 115.09}, "sites": [["Ca", "4e", 0, 0.4581, 0.25], ["Sc", "4a", 0, 0, 0], ["F", "4e", 0, 0.0909, 0.25], ["F", "8f", 0.0122, 0.3008, 0.9672], ["F", "8f", 0.236, 0.0239, 0.6225]], "relaxed_in": "r²SCAN", "starting_structure": "a calculated one from the Alexandria database"}, "values": {"electron_mass_mₑ": 14, "electron_masses_by_direction_mₑ": {"along c": 4.9, "along b": "over 50", "normal to the bc plane": "over 50"}, "electron_density_of_states_mass_mₑ": 24, "effective_density_of_conduction_states_at_300_K_per_cm3": 3e+21, "conduction_bottom_at": "zone-boundary point k = (0.5, 0.5, 0)", "distance_to_the_next_conduction_band_eV": 0.0, "hole_mass_mₑ": 7.6, "hole_masses_by_direction_mₑ": {"at 5° from the normal to the bc plane": 5.0, "along b": 6.8, "at 5° from c": 22}, "hole_density_of_states_mass_mₑ": 7.2, "effective_density_of_valence_states_at_300_K_per_cm3": 4.8e+20, "valence_top_at": "Γ", "distance_to_the_next_valence_band_eV": 0.0}, "ground_state": {"method": "r²SCAN", "program": "dft", "energy_above_hull_meV_per_atom": 35, "magnetic_order": "none"}, "notes_on_the_results": {"notes": ["The conduction band comes within 0.02 eV of its bottom at Γ too.", "Electrons, whose edge lies at the zone-boundary point k = (0.5, 0.5, 0): 4.92 mₑ along c, 110 along b and 170 normal to the bc plane, with a harmonic mean of 13.7. Their band comes within 0.02 eV of that edge at Γ, where the gap counts as direct. Their density-of-states mass, with all bands and valleys, is 24.4 mₑ. At the edge's own wavevector, the next band lies 0.06 eV higher. Among the states within 0.1 eV of the edge, that vertical distance falls to zero."], "on_the_method": {"known_error": "We have no test on bands as narrow as its electrons' and holes', whose masses depend strongly on the functional, and whose real carriers often hop as small polarons."}}, "run_times": {"this_property": ["r²SCAN single point with band energies, 4 runs (14 atoms, 48 k-points): from 9 s (bands at 82 k-points) to 21 s (bands at 320 k-points) on 16 vCPUs (AMD EPYC), summing to 55 s.", "BoltzTraP2, band interpolation and Boltzmann transport (14 atoms, 14 bands, 342 irreducible k-points): 8 s on 4 vCPUs (AMD EPYC).", "Together these used 15 vCPU-minutes."]}}